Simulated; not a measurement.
{"formula": "Ce3S4", "space_group": "I-43d", "property": "a calculation that gave no result", "of": {"calculation": "small strains"}, "method": {"name": "small strains, for the crystal as relaxed in r²SCAN", "program": "The DFT code for the ground state"}, "notes": ["The remaining notes are on the crystal's structure and ground state.", "r²SCAN leaves the 4f electron of trivalent Ce at the Fermi level, which can make an insulator a metal. A partly filled 4f shell has several states in r²SCAN, and a calculation can end in one that is up to 0.1 eV per atom above the lowest.", "r²SCAN can give a metal moments that are too large, or that the real one lacks, and can choose the wrong order."], "caution": "The crystal's structure or ground state is in some doubt; see the notes after the results.", "structure": {"cell": {"a": 8.681}, "sites": [["Ce", "12a", 0.375, 0, 0.25], ["S", "16c", 0.074, 0.074, 0.074]], "relaxed_in": "r²SCAN", "starting_structure": "a calculated one from the Materials Project"}, "ground_state": {"method": "r²SCAN", "program": "dft", "energy_above_hull_meV_per_atom": 1, "magnetic_order": "ferromagnetic", "kind_of_order_is_decided_in_this_method": false}, "notes_on_the_results": {"notes": ["A strained cell's electrons did not reach self-consistency.", "The remaining notes are on the crystal's structure and ground state.", "The magnetic order is undecided, since an order that lay near or below parallel spins in rougher runs has no final run on this structure.", "A distortion to a lower symmetry shifts atoms by up to 0.02 Å, which is averaged out in the structure that is given."]}, "run_times": {"this_calculation": ["r²SCAN relaxation in a fixed cell for the elastic constants, with its SCF unconverged, 18 runs (28 atoms, 320 k-points, spin-polarised): 38 min to 2.5 h each on 16 vCPUs (AMD EPYC), summing to 21 h."]}}